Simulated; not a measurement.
{"property": "XPS core-level shifts at a defect", "host": "cubic BN", "formula": "BN", "space_group": "F-43m", "defect": "S on a site of N next to a vacancy of B", "symbol": "S_N–v_B(-2)", "charge": -2, "series": ["Core-level shifts of S in cubic BN", "Core-level shifts of the host's atoms around a guest on a site of N next to a vacancy of B in cubic BN"], "method": "Every value is calculated by DFT, and not measured, in the plane-wave PAW program VASP 6.6.1. The cell has 216 sites, on a lattice from r²SCAN in our DFT code, with one mean-value k-point, a cutoff of 410 eV and the PAW files B_GW, N and S_GW. The start is the lowest state of this charge in an earlier search of many sites, shapes and spins, in r²SCAN and HSE06. Its relaxation is in the meta-GGA r²SCAN, as a closed shell. That state's bonds, charges and core levels are used to choose at most three atoms, within 5.5 Å of the defect. On that structure, r²SCAN, the screened hybrid HSE06 and the GGA PBEsol give each one's binding energy as the difference of two total energies (ΔSCF), without and with a whole core hole. Its electron leaves the cell, the valence electrons relax, and the atoms and the other core electrons are held. The hole has no spin, and there is no spin–orbit coupling. Such an energy holds a constant of the PAW file, so only its shift is given, from a reference in the same supercell. Our own code aligns each cell with the perfect one by its far atoms' core levels, and takes out the potential of a charged defect's images, as Kumagai and Oba's point charges (Phys. Rev. B 89, 195205) in the crystal's calculated static permittivity. Bader charges are from critic2, with the smooth valence density summed in the whole density's basins, so they can differ from all-electron ones. The warm-ups start from neutral atoms' density, which in a charged cell draws a harmless warning from VASP's mixer (BRMIX).", "definitions": "A positive shift is to a higher binding energy. It's that between two peaks of one sample, with one Fermi level, in the limit of few defects. A defect that moves the Fermi level also moves all the peaks together, which isn't counted. A charged defect's own potential is counted, with no screening by free carriers or by a nearby defect of the other sign. The initial-state part is from the Kohn–Sham core level in the ground state, and the screening part is the rest, which is negative where the electrons screen the hole better than at the reference. The final state is the one that an SCF with a closed shell reached, and there are no satellites, widths or intensities. Few atoms lie beside a dilute defect, so a shift doesn't show that its peak could be seen. A small v is a vacancy.", "lab_check": "This method missed its lab check, whose mark was a mean miss of 25%. On 36 shifts of a host's atom with one or two known bonds changed, r²SCAN's mean miss was 0.63 eV, or 56% of the measured shifts' mean size (59% in HSE06 and 52% in PBEsol). Of the 34 that were measured at 0.3 eV or more, it gave 33 the right sign and 1 almost no shift, but it gave the smaller shift of Si–H in silicon the wrong sign. All are lines of O, C, Si, Ge or As, so no metal's line was checked, and none was measured at a lone defect in a bulk crystal. They are of the same bond at a surface, at an interface or in a film, where its strain, screening and charge differ. Our shift was too large in 13 of the 14 where our defect was charged (mostly O–H), and too small in 15 of the 22 where it was neutral. On 6 shifts between two forms of a guest, mostly in heavily doped or implanted samples, r²SCAN's mean miss was 2.55 eV (89%), with every sign right. Most of that miss is from two shifts in SiO₂ between forms of opposite charge, which it made about 2.5 times too large.", "known_error": "In our tests in r²SCAN, a cell about twice as large moved 35 shifts at 16 charged defects by a mean 0.02 eV (1.5% of their mean size) and at most 0.08, and 12 shifts at 6 neutral ones by a mean 0.04 eV (6%) and at most 0.15, at a deep defect in silicon. A cutoff of 600 eV with harder PAW files for the light elements moved 20 shifts by a mean 0.01 eV (0.7%). Like atoms' core levels in the perfect cells differ by up to 0.04 eV, and mostly by under 0.01, so a shift of under 0.1 eV means little. Searching 61 defects again, with three times the random moves, found a lower state at 7 of their 183 stable charges (4%).", "notes": ["In our tests on a few gas molecules, the frozen core of this PAW file for S made S 2p shifts about 6% larger than all-electron ΔSCF's in PySCF.", "In our test on one pair of gas molecules, the frozen core of this PAW file for B made the B 1s shift 7% larger than all-electron ΔSCF's in PySCF."], "lines": [{"line": "S 2p", "atom": "S1", "which": "the defect's own S", "neighbours_in_r²SCAN": "3 B at 1.79 Å", "Bader_charge_in_r²SCAN_e": -1.24, "against": "the line of S_N(+1) in the same crystal", "shift_eV": {"r²SCAN": -3.86, "HSE06": -3.89, "PBEsol": -3.8}, "agreement_between_methods": "The three methods agree on the sign. They span 0.09 eV, or 2% of their mean size.", "parts_in_r²SCAN_eV": {"initial_state": -3.92, "screening": 0.06}, "alignment_and_images_included_in_r²SCAN_eV": -1.62, "reference_sites_in_r²SCAN": [{"neighbours": "4 B at 1.78 Å", "Bader_charge_e": -1.38}]}, {"line": "B 1s", "atom": "B6", "which": "the B whose bonds the defect changes most, or one of several such, which is on or near a site of its own, 1.8 Å from the nearest part of the defect", "neighbours_in_r²SCAN": "3 N at 1.55 to 1.56 Å and 1 S at 1.79 Å", "Bader_charge_in_r²SCAN_e": 2.08, "against": "the line of B in the perfect crystal", "shift_eV": {"r²SCAN": -1.84, "HSE06": -1.84, "PBEsol": -1.82}, "agreement_between_methods": "The three methods agree on the sign. They span 0.02 eV, or 1% of their mean size.", "parts_in_r²SCAN_eV": {"initial_state": -1.54, "screening": -0.3}, "alignment_and_images_included_in_r²SCAN_eV": -0.97, "reference_sites_in_r²SCAN": [{"neighbours": "4 N at 1.56 Å", "Bader_charge_e": 2.19}]}, {"line": "N 1s", "atom": "N2", "which": "the N whose bonds the defect changes most, or one of several such, which is on or near a site of its own, 1.7 Å from the nearest part of the defect", "neighbours_in_r²SCAN": "3 B at 1.47 Å", "Bader_charge_in_r²SCAN_e": -2.19, "against": "the line of N in the perfect crystal", "shift_eV": {"r²SCAN": -3.54, "HSE06": -3.63, "PBEsol": -3.49}, "agreement_between_methods": "The three methods agree on the sign. They span 0.14 eV, or 4% of their mean size.", "parts_in_r²SCAN_eV": {"initial_state": -3.63, "screening": 0.09}, "alignment_and_images_included_in_r²SCAN_eV": -0.97, "reference_sites_in_r²SCAN": [{"neighbours": "4 B at 1.56 Å", "Bader_charge_e": -2.19}]}], "structure_in_r²SCAN": {"shape": "One S lies on a 4-fold site of N, with 3 B at 1.79 Å. A 4-fold site of B is empty, 1.30 Å from the S.", "largest_force_eV_per_Å": 0.02, "triplet_above_the_closed_shell_at_this_structure_and_k_point_eV": 3.72, "nearest_and_most_shifted_atoms": {"columns": "atom, x, y and z (Å from the defect's middle), Bader charge (e), and initial-state shift (eV; B 1s, N 1s and S 2p) from its own site in the perfect crystal, or for one of the defect's own atoms from its reference", "rows": ["S1 -0.376 -0.376 0.376 -1.24 -3.92", "N2 1.372 1.372 0.635 -2.19 -3.63", "N3 -0.635 1.372 -1.372 -2.19 -3.63", "N4 1.372 -0.635 -1.372 -2.19 -3.63", "B5 0.462 -1.492 1.492 +2.08 -1.54", "B6 -1.492 -1.492 -0.462 +2.08 -1.54", "B7 -1.492 0.462 1.492 +2.08 -1.54", "B8 2.149 2.149 -0.337 +2.20 -1.72", "B9 0.337 2.149 -2.149 +2.20 -1.72", "B10 2.149 0.337 -2.149 +2.20 -1.72", "B11 0.419 2.176 1.417 +2.20 -1.62", "B12 -1.417 2.176 -0.419 +2.20 -1.62", "B13 2.177 0.418 1.417 +2.20 -1.62", "B14 -1.417 0.418 -2.177 +2.20 -1.62", "B15 0.419 -1.417 -2.176 +2.20 -1.62", "B16 2.177 -1.417 -0.418 +2.20 -1.62"]}, "references": {"S_N(+1)": "One S lies on a 4-fold site of N, with 4 B at 1.78 Å."}, "primitive_cell_Å": ["1.8049 -1.8049 0.0000", "-1.8049 0.0000 -1.8049", "1.8049 1.8049 0.0000"], "supercell_matrix": [[-3, 0, 3], [-3, 0, -3], [-3, -6, -3]], "nearest_image_Å": 10.8}, "run_times": ["r²SCAN relaxation in VASP, with core levels and a triplet's single point, 2 runs (215 to 216 atoms): 217 to 294 s each on 16 vCPUs (AMD EPYC).", "r²SCAN relaxation of the perfect cell in VASP, with core levels (216 atoms): 154 s on 16 vCPUs (AMD EPYC).", "r²SCAN single point in VASP, and its Bader charges in critic2, 3 runs (215 to 216 atoms): 102 to 168 s each on 16 vCPUs (AMD EPYC, Intel Xeon).", "r²SCAN single points without a core hole and with each, in VASP, from a semilocal warm-up, 4 runs (215 to 216 atoms): 161 to 432 s each on 16 vCPUs (AMD EPYC, Intel Xeon).", "HSE06 single point without a core hole, in VASP, from a semilocal warm-up, 3 runs (215 to 216 atoms): 334 to 555 s each on 16 vCPUs (Intel Xeon).", "HSE06 single point with a core hole, in VASP, from a semilocal warm-up, 6 runs (215 to 216 atoms): 319 to 557 s each on 16 vCPUs (AMD EPYC, Intel Xeon).", "PBEsol single points without a core hole and with each, in VASP, from a semilocal warm-up, 4 runs (215 to 216 atoms): 98 to 268 s each on 16 vCPUs (AMD EPYC, Intel Xeon).", "PBEsol single point without a core hole, in VASP, from a semilocal warm-up (216 atoms): 150 s on 16 vCPUs (AMD EPYC)."]}